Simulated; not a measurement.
{"formula": "FrNp2O6", "space_group": "P-1", "property": "Bader charges", "method": {"name": "r²SCAN+U (U = 1 eV on Np), with Bader's analysis of the density", "program": "our DFT code", "known_error": "In our tests on over 100 crystals, our DFT code's and VASP's mean charges of an element differed by 0.01 e in the median, and by about 0.3 e at most, in perchlorates, where our DFT code's match a calculation with all the electrons."}, "notes": ["Sites are numbered by element in the order of the structure's list, and are given only where an element's atoms differ by 0.05 e or more.", "A Bader charge is not an oxidation state: in a salt it's usually smaller, and in an alloy it also counts how the atoms share the space.", "Our own script averages the atoms' charges, and gives any maximum of the density on a bond between two like atoms of a non-metal or metalloid to those atoms.", "The values leave out spin–orbit coupling.", "The remaining notes are on the crystal's structure and ground state.", "Nearly all the compounds of Fr from which the hull is built are copies of like elements' compounds, so a missing competing phase is likelier than usual.", "The ground state's moments on neptunium are the spins alone, without the orbital moments that spin–orbit coupling brings. The real moments on neptunium, and their order, may be quite different, or they may vanish.", "With spin–orbit coupling a gap in r²SCAN+U is usually too narrow, so it needn't be nearer the real one than the gap without.", "r²SCAN+U can choose the wrong magnetic order, or give one to a crystal that really has none.", "With a U, an order of the f orbitals can distort a crystal far more than it really does."], "structure": {"cell": {"a": 7.903, "b": 7.912, "c": 7.921, "alpha": 89.86, "beta": 60.18, "gamma": 60.43}, "sites": [["Fr", "2i", 0.2454, 0.3893, 0.6239], ["Np", "1a", 0, 0, 0], ["Np", "1b", 0, 0, 0.5], ["Np", "1d", 0.5, 0, 0], ["Np", "1e", 0.5, 0.5, 0], ["O", "2i", 0.1348, 0.928, 0.6605], ["O", "2i", 0.2159, 0.709, 0.327], ["O", "2i", 0.2175, 0.0756, 0.9364], ["O", "2i", 0.2736, 0.0688, 0.289], ["O", "2i", 0.2914, 0.6678, 0.9137], ["O", "2i", 0.3674, 0.3318, 0.0572]], "relaxed_in": "r²SCAN+U (U = 1 eV on Np)", "starting_structure": "a guess, made by putting other elements into another crystal's structure, with its cell estimated from like compounds, by learned potentials and a fit to DFT's volumes"}, "values": {"mean_charges_e": {"Fr": 0.93, "Np": 2.8, "O": -1.09}, "charges_of_unlike_sites_e": {"Np1": 2.74, "Np2": 2.86, "Np3": 2.74, "Np4": 2.86}, "mean_basin_volumes_Å3": {"Fr": 45.8, "Np": 15.0, "O": 16.8}}, "ground_state": {"method": "r²SCAN+U", "program": "our DFT code", "energy_above_hull_meV_per_atom": 0, "magnetic_order": "ferrimagnetic"}, "notes_on_the_results": {"notes": ["The remaining notes are on the crystal's structure and ground state.", "The crystal's relaxation began in space group Fd-3m with 18 atoms in the primitive cell, and didn't keep that symmetry."]}, "run_times": {"this_property": ["Our DFT code, r²SCAN+U single point with Bader charges (18 atoms, 160 k-points, spin-polarised): 1.7 min on 16 vCPUs (Intel Xeon)."]}}